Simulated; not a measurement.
{"formula": "PdAu", "space_group": "Pm-3m", "property": "Mössbauer parameters", "of": {"nucleus": "197Au"}, "method": {"name": "r²SCAN", "program": "dft", "known_error": "In our tests on ten salts, and no alloy, its splittings missed the measured ones by 0.4 mm/s on average, and by as much where they were small."}, "notes": ["The parameters are for atoms at rest. They are calculated with harder PAW data than usual. Velocities are for the γ ray of 77.3 keV.", "The values leave out spin–orbit coupling."], "caution": "The crystal's structure or ground state is in some doubt; see the notes after the results.", "values": {"sites": {"Au": {"isomer_shift_mm_per_s": null, "quadrupole_splitting_mm_per_s": 0}}}, "structure": {"cell": {"a": 3.193}, "sites": [["Pd", "1a", 0, 0, 0], ["Au", "1b", 0.5, 0.5, 0.5]], "relaxed_in": "r²SCAN", "starting_structure": "a calculated one from the Alexandria database"}, "ground_state": {"method": "r²SCAN", "program": "dft", "energy_above_hull_meV_per_atom": 26, "magnetic_order": "none"}, "notes_on_the_results": {"notes": ["At Au the isomer shift comes out as +0.94 mm/s.", "By Löwdin's projections, Au's d orbitals hold 9.73 electrons. These counts move charge from anions to cations, so they compare only between sites with like neighbours, and to about 0.03 electron.", "The isomer shift is against a source in Pt, from the density at the nucleus by a straight line that is fitted to the measured shifts of 12 sites. It misses those by nearly a fifth of their range, so the shift isn't given as a value.", "The remaining notes are on the crystal's structure and ground state.", "The crystal lies 26 meV per atom above another structure of this formula, one from our own calculations in space group I4_1/amd."]}, "run_times": {"this_property": ["r²SCAN single point with electric field gradients, 2 runs (2 atoms, 800 eV cutoff): 12 s (11,664 k-points) and 23 s (32,000 k-points) on 4 vCPUs (AMD EPYC).", "r²SCAN single point (2 atoms, 6,912 k-points): 4 s on 4 vCPUs (AMD EPYC).", "Together these used 2.6 vCPU-minutes."]}}